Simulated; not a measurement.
{"formula": "Rb2MnVS4", "space_group": "Fddd", "property": "effective masses", "method": {"name": "r²SCAN+rVV10 without spin–orbit coupling or phonons, as the bare bands' conductivity masses, averaged over each edge's carriers at 300 K", "program": "The DFT code and BoltzTraP2 26.3.1", "known_error": "We have no test on magnets or on bands as narrow as its holes', whose masses depend strongly on the functional, and whose real carriers often hop as small polarons."}, "notes": ["A carrier's mass is the harmonic mean over directions.", "The distance to the next band is the least at one k-point, among the states within 0.1 eV of the edge.", "The masses are averaged over magnetic domains.", "The moments are held in their order, which a real crystal may have lost at 300 K. Another order, even of nearly the same energy, can halve or double a heavy mass.", "Values are capped at 50 mₑ. A heavier mass is only rough, and the interpolation's noise can make it far too light.", "The remaining notes are on the crystal's structure and ground state.", "Without a U, the gap in r²SCAN+rVV10 of a compound with moments on an open d shell can be several times too narrow.", "r²SCAN+rVV10 can choose the wrong magnetic order, or give one to a crystal that really has none."], "caution": "Some of these results are doubtful; see the notes after them.", "values": {"electron_mass_mₑ": 3.0, "electron_masses_by_direction_mₑ": {"along a": 1.0, "along c": 40, "along b": "over 50"}, "electron_density_of_states_mass_mₑ": 5.2, "effective_density_of_conduction_states_at_300_K_per_cm3": 2.9e+20, "distance_to_the_next_conduction_band_of_its_spin_eV": 0.0, "hole_mass_mₑ": 3.1, "hole_masses_by_direction_mₑ": {"along a": 1.2, "along c": 7.3, "along b": "over 50"}, "hole_density_of_states_mass_mₑ": 4.3, "effective_density_of_valence_states_at_300_K_per_cm3": 2.2e+20, "distance_to_the_next_valence_band_of_its_spin_eV": 0.0}, "structure": {"origin_choice": 2, "cell": {"a": 5.539, "b": 13.302, "c": 23.61}, "sites": [["Rb", "16g", 0.125, 0.125, 0.3011], ["Mn", "8a", 0.125, 0.125, 0.125], ["V", "8b", 0.125, 0.125, 0.625], ["S", "32h", 0.1052, 0.2773, 0.822]], "relaxed_in": "r²SCAN+rVV10", "starting_structure": "a calculated one from the Alexandria database"}, "ground_state": {"method": "r²SCAN+rVV10", "program": "dft", "energy_above_hull_meV_per_atom": 45, "magnetic_order": "antiferromagnetic"}, "notes_on_the_results": {"notes": ["Electrons: 1.01 mₑ along a, 39.7 along c and 540 along b, with a harmonic mean of 2.96. Their density-of-states mass, with all bands and valleys, is 5.15 mₑ. At the edge's own wavevector, the next band of its spin lies 0.04 eV higher. Among the states within 0.1 eV of the edge, that vertical distance falls to zero.", "Holes: 1.22 mₑ along a, 7.29 along c and 920 along b, with a harmonic mean of 3.13. Their density-of-states mass, with all bands and valleys, is 4.29 mₑ. At the edge's own wavevector, the next band of its spin lies 0.12 eV lower. Among the states within 0.1 eV of the edge, that vertical distance falls to zero.", "The gap of these bands, 0.43 eV, is well under HSE06's, 1.82, but HSE06 can overstate the gaps of such compounds, so either may be the nearer.", "The real crystal may be a metal, without these band edges.", "The magnetic cell is twice as large as the crystal's primitive cell. That folds the bands, so the next band can be the same one, brought from another wavevector."]}, "run_times": {"this_property": ["r²SCAN+rVV10 single point with band energies, 5 runs (32 atoms, 60 k-points, spin-polarised): from 39 s (bands at 34 k-points) to 7.0 min (bands at 320 k-points) on 16 vCPUs, summing to 22 min.", "BoltzTraP2, band interpolation and Boltzmann transport (32 atoms, 14 bands, 432 irreducible k-points): 5 s on 4 vCPUs (AMD EPYC).", "Together these used 5.7 vCPU-hours."]}}